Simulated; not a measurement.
{"formula": "Tm2ZnS4", "space_group": "Pnma", "property": "relaxed structure and formation energy", "method": {"name": "r²SCAN", "program": "our DFT code", "known_error": "On compounds of trivalent lanthanides with 4f in the core in our tests, it missed measured volumes by 1.5% and five formation enthalpies by 0.1 eV per atom on average. Its competing phases and elements may have used any of our builds. Put on one zero, their energies agreed within 0.13 meV per atom in nine of ten, but about one magnetic run in fifty ended in another state."}, "notes": ["A learned potential took the relaxation's first steps, and DFT finished it. No distortion of lower symmetry was looked for, except any that an order of spins or orbitals brings, so the crystal may be unstable against one.", "The hull is built from a list of measured and predicted phases of these elements, in the same method. Most of those were relaxed by a learned potential and then loosely by DFT, which in a few left the potential's cell as it was.", "A label such as Tm1 counts that element's sites, in the structure's order.", "Tm is calculated as trivalent, with its 4f electrons held in the core, so their moment and levels are left out. Its PAW file is pslibrary's, regenerated with an added f projector that was set by agreement with VASP.", "Holding 4f in the core leaves false steps in formation energy from one lanthanide to the next. The energy above the hull mostly cancels these steps. A frozen 4f shell overstates the lanthanides' contraction. In our r²SCAN tests against measured cells, insulators' volumes were typically 2% too large with Pr or Nd and 1 to 2% too small with Dy to Tm, against 0.5% too large with Y, La or Lu. Tm's empty 4f level may really lie below the conduction band, and narrow the gap.", "The gap in r²SCAN is usually too narrow, unless a real 4f level lies inside it."], "caution": "Some of these results are doubtful; see the notes after them.", "values": {"formation_energy_eV_per_atom": -1.989, "energy_above_hull_meV_per_atom": 10, "band_gap_eV": 2.78, "gap_is_direct": true, "least_direct_gap_eV": 2.78, "density_g_per_cm3": 5.47, "volume_Å3_per_atom": 23.03, "magnetic_order_without_4f_moments": "none", "dimensions_of_bonding": 3, "is_polar": false, "nearest_neighbours_Å": {"Zn–S": 2.28, "Tm–S": 2.67}, "neighbours": {"Tm1": "6 S (2 at 2.67, 2 at 2.68 and 2 at 2.71 Å) [TmS₆ octahedron, angles 84 to 96°]", "Tm2": "6 S at 2.68 to 2.73 Å [TmS₆ octahedron, angles 83 to 97°]", "Zn": "4 S (1 at 2.28, 2 at 2.35 and 1 at 2.37 Å) [ZnS₄ tetrahedron, angles 102 to 117°]", "S1": "1 Zn at 2.37 Å and 3 Tm at 2.68 Å", "S2": "1 Zn at 2.28 Å and 3 Tm (2 at 2.67 and 1 at 2.71 Å)", "S3": "1 Zn at 2.35 Å and 3 Tm (1 at 2.71, 1 at 2.72 and 1 at 2.73 Å)"}, "shortest_distances_of_other_pairs_Å": {"Tm–Zn": 3.45, "Tm–Tm": 3.87}, "lowest_mixture_of_other_formulas": [{"formula": "Tm2S3", "space_group": "Ia-3", "share_of_atoms": 0.714, "formation_energy_eV_per_atom": -2.407, "structure_is_from": "the Materials Project"}, {"formula": "ZnS", "space_group": "F-43m", "share_of_atoms": 0.286, "formation_energy_eV_per_atom": -0.982, "structure_is_from": "the Materials Project"}], "energy_above_that_mixture_meV_per_atom": 10}, "measured": ["Measured at an unlisted temperature: a = 13.308 Å, b = 7.769 Å and c = 6.285 Å (Lemoine et al., Acta Crystallographica C, 1990; COD 9007748). The relaxed volume is 0.8% smaller. In the measured cell, the relaxed fractional coordinates put every atom within 0.02 Å of its measured place.", "Measured: band gap 3.6 eV (olivine type).", "Measured: density 5.43 g/cm³ (olivine type).", "Measured: density 5.43 g/cm³ (olivine type, experimental density).", "Measured: volume 23.21 Å³/atom (diffraction)."], "structure": {"cell": {"a": 13.311, "b": 7.748, "c": 6.253}, "sites": [["Tm", "4a", 0, 0, 0], ["Tm", "4c", 0.2345, 0.25, 0.4962], ["Zn", "4c", 0.4084, 0.25, 0.912], ["S", "4c", 0.0707, 0.25, 0.7442], ["S", "4c", 0.4099, 0.25, 0.2761], ["S", "8d", 0.1681, 0.5121, 0.2436]], "relaxed_in": "r²SCAN", "before_relaxation": {"source": "a measured one from the Crystallography Open Database", "space_group": "Pnma", "cell": {"a": 13.308, "b": 7.769, "c": 6.285}, "sites": [["Tm", "4a", 0, 0, 0], ["Tm", "4c", 0.2335, 0.25, 0.4944], ["Zn", "4c", 0.4074, 0.25, 0.9141], ["S", "4c", 0.0703, 0.25, 0.745], ["S", "4c", 0.41, 0.25, 0.279], ["S", "8d", 0.1682, 0.5129, 0.2421]]}}, "notes_on_the_results": {"notes": ["Through its 6 S, Tm1 shares edges with 4 Tm and 2 Zn, and corners with 4 Tm (Tm–S–Tm 125 to 129°) and 2 Zn. Through its 6 S, Tm2 shares edges with 2 Tm and 1 Zn, and corners with 8 Tm (Tm–S–Tm 125 to 133°) and 4 Zn. Through its 4 S, Zn shares edges with 3 Tm, and corners with 6 Tm.", "The formation energy is relative to hcp Tm (taken without spin, though weak 5d moments would lower that metal by about 25 meV per atom in r²SCAN with 4f frozen), hcp Zn and orthorhombic S₈.", "Learned potentials relaxed some other structures of this formula and put them higher, and DFT didn't calculate them, so one may still be lower. The nearest is in space group Fd-3m, and is estimated to lie about 30 meV per atom higher.", "The relaxed crystal is itself among the listed phases, one from the Materials Project, and the Materials Project or the COD lists a sample in its space group.", "No moments survive from a start with parallel spins.", "The band gap is direct, at Γ."]}, "run_times": {"relaxation_and_ground_state": ["The learned potential PET-OMat, first guess at the structure, which DFT may not use (28 atoms): 7 s on 4 vCPUs (Intel Xeon).", "Our DFT code, r²SCAN single point (28 atoms, 18 k-points, spin-polarised): 29 s on 4 vCPUs (AMD EPYC).", "Our DFT code, r²SCAN single point (28 atoms, 72 k-points): 10 s on 16 vCPUs (AMD EPYC).", "Our DFT code, r²SCAN relaxation (28 atoms, 18 k-points, 5 steps): 12 s on 16 vCPUs (AMD EPYC).", "Our DFT code, r²SCAN single point with band energies (28 atoms, 18 k-points, bands at 36 k-points): 10 s on 16 vCPUs (AMD EPYC).", "Our DFT code, r²SCAN single point with band energies (28 atoms, 18 k-points, bands at 4 k-points): 19 s on 4 vCPUs (AMD EPYC).", "Together these used 12 vCPU-minutes."]}}